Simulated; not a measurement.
{"formula": "Rb2Zn3S4", "space_group": "Ibam", "property": "Seebeck coefficient against doping and temperature", "of": {"carriers": "holes"}, "method": {"name": "Boltzmann equation at a constant relaxation time, on HSE06's bands with spin–orbit coupling, as our own script fitted them to its levels and r²SCAN's", "program": "The DFT code and BoltzTraP2 26.3.1", "known_error": "In our only tests with gaps over 1 eV in r²SCAN, on three oxides and TiCoSb, whose gaps reach 2.2 eV, it fell short of all 14 measured coefficients, typically by a third."}, "notes": ["BoltzTraP2 interpolated the bands from 140 k-points that symmetry leaves distinct, and misses further points near the edges by about 3 meV.", "Each mass is that of one parabolic band with as many holes and the same conductivity or Seebeck coefficient.", "The values without an axis are for grains of all orientations side by side.", "While one sign of carrier conducts, the coefficient depends on how the relaxation time changes with energy, and not on its length. The second set of values has scattering in proportion to the density of states, which in doped crystals missed measurements by more, nearly always falling short, and sometimes had the wrong sign.", "Doping only moves the Fermi level in the static crystal's bands, which is crude at 10²¹ per cm³. Phonon drag and polarons are left out, and whether the crystal can be so doped or so heated isn't calculated.", "The remaining notes are on the crystal's structure and ground state.", "The gap in r²SCAN is typically 20 to 30% too narrow, by our tests."], "caution": "Some of these results are doubtful; see the notes after them.", "structure": {"cell": {"a": 5.747, "b": 11.108, "c": 13.54}, "sites": [["Rb", "8j", 0.2337, 0.379, 0], ["Zn", "4a", 0, 0, 0.25], ["Zn", "8g", 0, 0.2754, 0.25], ["S", "16k", 0.2218, 0.1326, 0.1517]], "relaxed_in": "r²SCAN", "starting_structure": "a calculated one from the Materials Project"}, "values": {"net_doping_per_cm3": [1e+18, 1e+19, 1e+20, 1e+21], "seebeck_coefficient_microvolt_per_K": {"300 K": [693, 496, 303, 131], "600 K": [780, 582, 384, 191], "900 K": [814, 616, 418, 220]}, "seebeck_coefficient_with_scattering_by_density_of_states_microvolt_per_K": {"300 K": [584, 388, 210, 100], "600 K": [726, 528, 334, 163], "900 K": [782, 584, 387, 197]}, "seebeck_coefficient_by_axis_microvolt_per_K": {"a": {"300 K": [703, 505, 312, 140], "600 K": [784, 586, 388, 192], "900 K": [810, 612, 413, 213]}, "b": {"300 K": [678, 480, 288, 115], "600 K": [770, 571, 374, 186], "900 K": [817, 618, 421, 227]}, "c": {"300 K": [710, 513, 318, 142], "600 K": [792, 594, 396, 201], "900 K": [824, 625, 427, 228]}}, "conductivity_over_relaxation_time_1e18_per_ohm_m_s": {"300 K": [0.012, 0.12, 1.1, 11], "600 K": [0.01, 0.1, 1.0, 10], "900 K": [0.0095, 0.095, 0.95, 9.2]}, "conductivity_over_relaxation_time_by_axis_1e18_per_ohm_m_s": {"a": {"300 K": [0.016, 0.16, 1.6, 15], "600 K": [0.015, 0.15, 1.5, 15], "900 K": [0.014, 0.14, 1.4, 13]}, "b": {"300 K": [0.014, 0.14, 1.4, 12], "600 K": [0.011, 0.11, 1.1, 11], "900 K": [0.01, 0.1, 1.0, 9.8]}, "c": {"300 K": [0.0047, 0.047, 0.47, 4.8], "600 K": [0.0047, 0.047, 0.47, 4.7], "900 K": [0.0046, 0.045, 0.45, 4.5]}}, "fermi_level_below_the_valence_band_top_eV": {"300 K": [-0.13, -0.07, -0.01, 0.07], "600 K": [-0.33, -0.21, -0.09, 0.04], "900 K": [-0.55, -0.37, -0.19, 0.0]}, "conductivity_mass_in_electron_masses": {"300 K": [2.4, 2.4, 2.5, 2.6], "600 K": [2.7, 2.7, 2.7, 2.8], "900 K": [3.0, 3.0, 3.0, 3.1]}, "seebeck_mass_in_electron_masses": {"300 K": [4.7, 4.7, 4.8, 5.1], "600 K": [4.6, 4.6, 4.6, 4.4], "900 K": [4.0, 4.0, 4.0, 3.8]}, "highest_power_factor_over_relaxation_time_1e10_W_per_m_K2_s": {"300 K": 19, "600 K": 37, "900 K": 45}, "doping_at_that_power_factor_per_cm3": {"300 K": 8e+20, "600 K": 1e+21, "900 K": 1e+21}, "seebeck_coefficient_at_that_power_factor_microvolt_per_K": {"300 K": 147, "600 K": 191, "900 K": 220}, "gap_of_these_bands_eV": 3.81}, "ground_state": {"method": "r²SCAN", "program": "dft", "energy_above_hull_meV_per_atom": 0, "magnetic_order": "none"}, "notes_on_the_results": {"notes": ["The bands are r²SCAN's, corrected by a fit to HSE06's own levels at 36 k-points. Near the edges the fit misses a point that is left out of it by about 4 meV, on average.", "The bands have a gap of 3.81 eV, against a gap of 3.27 eV in r²SCAN with spin–orbit coupling.", "Within 0.3 eV of their top, the valence bands have maxima at Γ (one valley), at Γ (one valley, 0.03 eV lower), at Γ (one valley, 0.10 eV lower) and at a point near k = (0, 0.69, 0) (2 valleys, 0.17 eV lower). Here k is in the reciprocal axes of the conventional cell. Valleys with a barrier of under 15 meV between them count as one.", "The highest power factor is sought among the dopings of 10¹⁷ to 10²¹ per cm³ that give the coefficient the carriers' own sign, and leave the Fermi level within 0.5 eV of the gap. At 600 and 900 K it is still rising at one of those limits."]}, "run_times": {"this_property": ["r²SCAN+SOC single point with band energies, 6 runs (18 atoms, 24 k-points): from 23 s (bands at 6 k-points) to 1.8 min (bands at 54 k-points) on 16 vCPUs (Intel Xeon), summing to 5.2 min.", "Gaussian-process model of a hybrid's correction to the bands, 3 runs: 1 s each on 4 vCPUs (AMD EPYC), summing to 3 s.", "HSE06+SOC single point with band energies, 3 runs (18 atoms, 12 k-points, light settings): from 2.0 min (bands at 12 k-points) to 3.0 min (bands at 9 k-points) on 32 vCPUs (Intel Xeon), summing to 7.1 min.", "BoltzTraP2, band interpolation and Boltzmann transport (18 atoms, 15 bands, 140 irreducible k-points): 6 s on 4 vCPUs (AMD EPYC).", "BoltzTraP2, band interpolation and search for valleys (18 atoms, 15 bands, 140 irreducible k-points): 2 s on 4 vCPUs (AMD EPYC).", "Together these used 5.2 vCPU-hours."]}}